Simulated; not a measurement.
{"formula": "LiSrBS3", "space_group": "Pnma", "property": "surface energy and band edges", "of": {"face": "(0 1 0)", "termination": "half a plane of Li, with S at 0.72 Å beneath it as cut"}, "method": {"name": "r²SCAN on a slab, with HSE06 for the band edges that are marked so", "program": "dft", "known_error": "In our tests on ten faces, ionisation energies were on average 0.4 eV off in HSE06 and 0.8 in r²SCAN, and up to 1.1 and 1.7 too low (MgO), and seven faces' affinities 0.3 and 0.4 eV off on average, and up to 0.9 and 1.2; the surface energy is untested."}, "notes": ["The band edges are the crystal's own, and leave out the face's states in the gap.", "The cut leaves half of one plane on each side, and a face that ends in a whole plane can have very different values.", "The cut breaks 7.5 Li–S (2.44 to 2.58 Å) and 7.5 Sr–S (3.23 Å) bonds per nm², besides 3.7 Li–S (3.08 Å) contacts, for the two new faces together.", "The slab is bare and stoichiometric. A learned potential (PET-OMat) chose its cut and starting positions, from which r²SCAN relaxed it, with its middle held. A reconstruction may have been missed.", "The remaining notes are on the crystal's structure and ground state.", "The gap in r²SCAN is typically 20 to 30% too narrow, by our tests."], "structure": {"cell": {"a": 7.554, "b": 9.118, "c": 7.071}, "sites": [["Li", "4a", 0, 0, 0], ["Sr", "4c", 0.1422, 0.25, 0.4725], ["B", "4c", 0.2135, 0.25, 0.0385], ["S", "4c", 0.023, 0.25, 0.878], ["S", "8d", 0.1969, 0.5793, 0.6321]], "relaxed_in": "r²SCAN", "starting_structure": "a measured one from the Crystallography Open Database", "slab": {"atoms": 72, "thickness_A": 27.4, "surface_cell": {"a": 7.07, "b": 7.55, "gamma": 90.0}}}, "values": {"surface_energy_J_per_m2": 0.36, "ionisation_energy_eV": 5.6, "electron_affinity_eV": 2.84, "ionisation_energy_hse06_eV": 6.03, "electron_affinity_hse06_eV": 2.61, "gap_at_face_eV": 2.63, "filled_surface_states_above_valence_top_eV": 0.14, "tensile_surface_stress_averaged_over_directions_N_per_m": 0.4, "outer_atoms_move_out_from_slab_middle_A": {"Li": -0.3}}, "ground_state": {"method": "r²SCAN", "program": "dft", "energy_above_hull_meV_per_atom": 0, "magnetic_order": "none"}, "run_times": {"this_property": ["The learned potential PET-OMat, first guess at the structure, which DFT may not use (24 atoms): 6 s on 4 vCPUs (AMD EPYC).", "The learned potential PET-OMat, screening and relaxations of candidate slabs, 3 runs (at most 128 atoms): from 1.7 min (1 face) to 11 min (13 faces) on 16 vCPUs (AMD EPYC), summing to 16 min.", "r²SCAN relaxation in a fixed cell, 6 runs (cell with vacuum): from 23 s (48 atoms, 6 k-points, 5 steps) to 44 s (72 atoms, 6 k-points, 7 steps) on 16 vCPUs (AMD EPYC), summing to 3.5 min.", "r²SCAN single point, 6 runs (9 k-points, cell with vacuum): from 17 s (48 atoms) to 45 s (72 atoms) on 16 vCPUs, summing to 2.8 min.", "r²SCAN single point, 6 runs: from 12 s (24 atoms, 36 k-points) to 40 s (48 atoms, 4 k-points, cell with vacuum) on 4 vCPUs, summing to 2.5 min.", "r²SCAN single point with band energies, 3 runs (72 atoms, 9 k-points, cell with vacuum): from 56 s (bands at 14 k-points) to 85 s (bands at 16 k-points) on 16 vCPUs (AMD EPYC), summing to 3.6 min.", "r²SCAN single point with band energies, 2 runs (24 atoms, bands at 1 k-point): 12 s (24 k-points) and 13 s (3×3×3 k-mesh) on 4 vCPUs (AMD EPYC).", "HSE06 single point with band energies (24 atoms, 24 k-points, bands at 1 k-point): 18 s on 16 vCPUs (AMD EPYC).", "HSE06 single point, 3 runs (48 atoms, 4 k-points, cell with vacuum): 53 to 64 s each on 16 vCPUs (AMD EPYC), summing to 2.8 min.", "Together these used 7.9 vCPU-hours.", "These runs were for 3 cuts of its faces together."]}}